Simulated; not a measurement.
{"formula": "C20H16Cl2O4S2", "space_group": "P-1", "property": "relaxed structure and formation energy", "method": {"name": "r²SCAN+rVV10", "program": "dft", "known_error": "On molecular and organic crystals with hydrogen in our tests, none with a Hubbard U, it put 14 formation energies 0.1 eV per atom below their measured enthalpies, and made volumes 5% too small, on average. Its competing phases and elements may have used any of our builds. Put on one zero, their energies agreed within 0.13 meV per atom in nine of ten, but about one magnetic run in fifty ended in another state."}, "notes": ["A learned potential took the relaxation's first steps, and DFT finished it. No distortion of lower symmetry was looked for, except any that an order of spins or orbitals brings, so the crystal may be unstable against one.", "The hull is built from a list of measured and predicted phases of these elements, in the same method. Most of those were relaxed by a learned potential and then loosely by DFT, which in a few left the potential's cell as it was.", "The formation energy leaves out zero-point energy, which matters with so much hydrogen.", "The cohesive energy is relative to free atoms, and not to free molecules.", "An organic compound can lie far above the hull and still keep, since its bonds change only over high barriers.", "The groups are judged by their atoms' distances, and leave out bonds to metals.", "A label such as C1 counts that element's sites, in the structure's order.", "The formation energy is relative to graphite, H₂ molecules, O₂ molecules, orthorhombic S₈ and Cl₂ molecules.", "Our list of phases has no other structure of this formula, so none was compared.", "In a crystal of molecules, the gap in r²SCAN+rVV10 was typically 35 to 45% narrower than by G₀W₀ in our tests."], "values": {"formation_energy_eV_per_atom": -0.171, "energy_above_hull_meV_per_atom": 242, "cohesive_energy_eV_per_atom": 4.98, "band_gap_eV": 3.41, "gap_is_direct": false, "least_direct_gap_eV": 3.48, "density_g_per_cm3": 1.68, "volume_Å3_per_atom": 10.24, "magnetic_order": "none", "covalent_groups_of_non_metals_per_formula_unit": {"C20H16Cl2O4S2": 1}, "dimensions_of_bonding": 0, "is_polar": false, "nearest_neighbours_Å": {"C–H": 1.08, "C–C": 1.38, "O–S": 1.44, "C–Cl": 1.73}, "neighbours": {"C1, C2, C3, C8 and C9": "1 H at 1.08 Å and 2 C at 1.38 to 1.39 Å (C–C–C 119 to 122°)", "C4": "2 C at 1.39 Å (122° apart) and 1 Cl at 1.73 Å", "C5": "3 C (1 at 1.39, 1 at 1.40 and 1 at 1.49 Å)", "C6 and C7": "2 C at 1.39 to 1.40 Å (121 to 122° apart) and 1 S at 1.77 to 1.78 Å", "C10": "3 H at 1.09 Å and 1 C at 1.49 Å", "H1, H2, H3, H4, H5, H6, H7 and H8": "1 C at 1.08 to 1.09 Å", "O1 and O2": "1 S at 1.44 to 1.45 Å", "S": "2 O at 1.44 and 1.45 Å (119° apart) and 2 C at 1.77 and 1.78 Å", "Cl": "1 C at 1.73 Å"}, "lowest_mixture_of_other_formulas": [{"formula": "C", "share_of_atoms": 0.42}, {"formula": "(H3O)Cl·2H2O", "space_group": "Cc", "share_of_atoms": 0.25, "formation_energy_eV_per_atom": -1.036, "structure_is_from": "the Materials Project"}, {"formula": "CH4", "space_group": "I-43m", "share_of_atoms": 0.171, "formation_energy_eV_per_atom": -0.258, "structure_is_from": "the Materials Project"}, {"formula": "(H3O)Cl", "space_group": "R3m", "share_of_atoms": 0.114, "formation_energy_eV_per_atom": -0.969, "structure_is_from": "the Materials Project"}, {"formula": "S", "share_of_atoms": 0.045}], "energy_above_that_mixture_meV_per_atom": 242}, "measured": ["Measured at 150 K: a = 5.486 Å, b = 6.959 Å, c = 12.521 Å, α = 98.62°, β = 93.56° and γ = 92.17° (Wardell et al., Acta Crystallographica C, 2000; COD 2011126). The relaxed volume is 4.4% smaller. In the measured cell, the relaxed fractional coordinates put every atom but H within 0.13 Å of its measured place, and every H within 0.20 Å. A measured place of H is often rough, above all where it was found with X-rays, which hardly see H and put it too near the atom that it is bonded to.", "Measured: volume 10.71 Å³/atom (150 K, diffraction)."], "structure": {"cell": {"a": 5.369, "b": 6.845, "c": 12.409, "alpha": 97.71, "beta": 92.68, "gamma": 92.99}, "sites": [["C", "2i", 0.0445, 0.0902, 0.41], ["C", "2i", 0.0401, 0.3014, 0.8091], ["C", "2i", 0.1095, 0.3107, 0.157], ["C", "2i", 0.1097, 0.6368, 0.8925], ["C", "2i", 0.126, 0.8267, 0.5189], ["C", "2i", 0.1672, 0.9227, 0.4279], ["C", "2i", 0.1784, 0.6467, 0.2422], ["C", "2i", 0.1861, 0.4443, 0.8768], ["C", "2i", 0.2541, 0.4543, 0.2259], ["C", "2i", 0.2549, 0.6491, 0.5451], ["H", "2i", 0.0825, 0.1586, 0.3382], ["H", "2i", 0.0989, 0.1513, 0.7958], ["H", "2i", 0.1673, 0.1607, 0.143], ["H", "2i", 0.175, 0.5935, 0.615], ["H", "2i", 0.2416, 0.5295, 0.4772], ["H", "2i", 0.3567, 0.4067, 0.9171], ["H", "2i", 0.4248, 0.4164, 0.2661], ["H", "2i", 0.4536, 0.686, 0.564], ["O", "2i", 0.4242, 0.9893, 0.2618], ["O", "2i", 0.4269, 0.262, 0.6267], ["S", "2i", 0.3689, 0.8317, 0.3256], ["Cl", "2i", 0.2937, 0.8163, 0.976]], "relaxed_in": "r²SCAN+rVV10", "before_relaxation": {"source": "a measured one from the Crystallography Open Database", "space_group": "P-1", "cell": {"a": 5.486, "b": 6.959, "c": 12.521, "alpha": 98.62, "beta": 93.56, "gamma": 92.17}, "sites": [["C", "2i", 0.038, 0.0875, 0.4111], ["C", "2i", 0.0451, 0.3046, 0.8098], ["C", "2i", 0.1042, 0.3134, 0.1577], ["C", "2i", 0.1118, 0.6363, 0.8918], ["C", "2i", 0.1255, 0.8292, 0.5176], ["C", "2i", 0.1607, 0.9218, 0.4277], ["C", "2i", 0.1701, 0.646, 0.2417], ["C", "2i", 0.1879, 0.4469, 0.8771], ["C", "2i", 0.2455, 0.4564, 0.2262], ["C", "2i", 0.2562, 0.6531, 0.543], ["H", "2i", 0.0674, 0.1454, 0.3488], ["H", "2i", 0.0938, 0.1739, 0.7988], ["H", "2i", 0.1548, 0.1834, 0.1451], ["H", "2i", 0.1866, 0.6066, 0.6052], ["H", "2i", 0.2365, 0.5501, 0.48], ["H", "2i", 0.3358, 0.4155, 0.9127], ["H", "2i", 0.3928, 0.4245, 0.2621], ["H", "2i", 0.4304, 0.6881, 0.5601], ["O", "2i", 0.4031, 0.9838, 0.2623], ["O", "2i", 0.4409, 0.2589, 0.6285], ["S", "2i", 0.3557, 0.8305, 0.3251], ["Cl", "2i", 0.2916, 0.8158, 0.9757]]}}, "notes_on_the_results": {"notes": ["The strongest bonds, judged by their lengths, form separate C₂₀H₁₆O₄S₂Cl₂ groups, and the shortest contact between those is H–H at 2.29 Å. Between atoms other than H it is C–O at 3.13 Å.", "No moments survive from a start with parallel spins.", "The band gap is indirect, from the zone-boundary point k = (0.5, 0, −0.5) to Γ. The least direct gap lies at a point near k = (0.38, 0.11, −0.53). Here k is in the reciprocal axes of the conventional cell."]}, "run_times": {"relaxation_and_ground_state": ["The learned potential PET-MAD, first guess at the structure, which DFT may not use (44 atoms): 35 s on 4 vCPUs (AMD EPYC).", "r²SCAN+rVV10 single point (44 atoms, 24 k-points, spin-polarised): 9 s on 16 vCPUs (AMD EPYC).", "r²SCAN+rVV10 relaxation, 3 runs (44 atoms): from 8 s (24 k-points, 2 steps) to 25 s (24 k-points, 12 steps) on 16 vCPUs (AMD EPYC), summing to 56 s.", "r²SCAN+rVV10 single point with band energies, 2 runs (44 atoms, 24 k-points): 14 s (bands at 60 k-points) and 19 s (bands at 112 k-points) on 16 vCPUs (AMD EPYC).", "Together these used 28 vCPU-minutes."]}}